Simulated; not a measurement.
{"formula": "TiRhGe", "space_group": "Ima2", "property": "orbital make-up of the electronic states", "method": {"name": "r²SCAN, with Löwdin's projections of the states", "program": "our DFT code", "known_error": "In our tests on 61 crystals, our DFT code and VASP agreed within 0.05 eV on a centre and 1 point on a share nine times in ten, but another choice of orbitals often changes a share by 10 to 60% of itself, and typically moves a centre by 0.1 eV, or by 0.3 for an early metal's d and 0.7 for a metal's p."}, "notes": ["Our DFT code projects the states on free atoms' orbitals, made orthogonal by Löwdin's method, and our own script averages over energy, so counts and shares are approximate.", "A shell's centre is the mean energy of the middle 80% of its filled states, over all its element's atoms, and its marks are the means around their 10% and 90% points. Its count includes its share of the bonds, so a formally empty shell has one too.", "Energies are from the Fermi level, and states are counted down to −12 eV, or −17 for Ti 3d, Ge 4s and Ge 4p. A shell may have gaps between its marks, so its centre is a mean and needn't be a level. Weight in a distant band can pull a mark far out, and the centre too.", "Densities of states are of both spins, and are converged to about 5%, except beside narrow peaks and in dips. Those at the Fermi level are averaged over about 0.1 eV, so beside a steep edge they take in its tail.", "The rest of the states lies in shells that aren't named, such as most elements' outer s, or in no orbital, as between the atoms. Most metals' empty p shells aren't projected on, so their neighbours' counts and shares take in part of that weight.", "The remaining notes are on the crystal's structure and ground state.", "r²SCAN can give a metal moments that are too large, or that the real one lacks, and can choose the wrong order."], "values": {"filled_shells": {"Ti 3d": {"electrons_per_atom": 2.9, "centre_eV": -2.19, "lower_mark_eV": -5.5, "upper_mark_eV": -0.3}, "Rh 4d": {"electrons_per_atom": 8.3, "centre_eV": -3.25, "lower_mark_eV": -5.3, "upper_mark_eV": -1.3}, "Ge 4s": {"electrons_per_atom": 1.4, "centre_eV": -9.8, "lower_mark_eV": -10.8, "upper_mark_eV": -5.7}, "Ge 4p": {"electrons_per_atom": 3.1, "centre_eV": -3.9, "lower_mark_eV": -5.9, "upper_mark_eV": -1.3}}, "states_at_the_fermi_level_per_eV_per_atom": 0.66, "mean_states_per_eV_per_atom_in_ranges_from_the_fermi_level": {"−1.5 to 0 eV": 0.55, "−0.3 to 0 eV": 0.58, "0 to 0.3 eV": 0.7, "0 to 1.5 eV": 0.93}, "shares_at_the_fermi_level_percent": {"Ti 3d": 53, "Rh 4d": 34, "Ge 4p": 9, "Ge 4s": 1, "the rest": 4}, "states_at_the_fermi_level_per_eV_per_atom_of_its_element": {"Ti 3d": 1.04, "Rh 4d": 0.66, "Ge 4s": 0.025, "Ge 4p": 0.17}}, "structure": {"cell": {"a": 7.247, "b": 11.31, "c": 6.563}, "sites": [["Ti", "4b", 0.25, 0.0007, 0], ["Ti", "4b", 0.25, 0.225, 0.3478], ["Ti", "4b", 0.25, 0.6953, 0.8776], ["Rh", "4a", 0, 0, 0.3235], ["Rh", "8c", 0.045, 0.6246, 0.2056], ["Ge", "4b", 0.25, 0.0389, 0.5834], ["Ge", "8c", 0.0048, 0.6677, 0.5766]], "relaxed_in": "r²SCAN", "starting_structure": "a calculated one from the Materials Project"}, "ground_state": {"method": "r²SCAN", "program": "our DFT code", "energy_above_hull_meV_per_atom": 0, "magnetic_order": "ferromagnetic"}, "notes_on_the_results": {"notes": ["Within 1.5 eV of the Fermi level the density of states, per eV and atom and averaged over about 0.1 eV, is highest (1.38) at +1.30 eV. Within 1.5 eV of the Fermi level it is lowest (0.41) at −1.00 eV."]}, "run_times": {"this_property": ["Our DFT code, r²SCAN single point with density of states (18 atoms, 7×7×7 k-mesh, 12×12×12 k-mesh for the density of states, spin-polarised): 5.5 min on 16 vCPUs (AMD EPYC)."]}}